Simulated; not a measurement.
{"formula": "Pr7C3Br10", "space_group": "P-1", "property": "Bader charges", "method": {"name": "r²SCAN+rVV10, with Bader's analysis of the density", "program": "our DFT code", "known_error": "In our tests on ten compounds of lanthanides with 4f in the core, our DFT code's charge on the lanthanide was 0.03 to 0.08 e higher than VASP's, and no other element's differed by more."}, "notes": ["Sites are numbered by element in the order of the structure's list, and are given only where an element's atoms differ by 0.05 e or more.", "A Bader charge is not an oxidation state: in a salt it's usually smaller, and in an alloy it also counts how the atoms share the space.", "Our own script averages the atoms' charges, and gives any maximum of the density on a bond between two like atoms of a non-metal or metalloid to those atoms.", "Electrons between the atoms, as in an electride, count as an atom's unless the density has a maximum there.", "The remaining notes are on the crystal's structure and ground state.", "Pr is calculated as trivalent, with its 4f electrons held in the core, so their moment and levels are left out. Its PAW file is pslibrary's, regenerated with an added f projector that was set by agreement with VASP."], "caution": "The crystal's structure or ground state is in some doubt; see the notes after the results.", "values": {"mean_charges_e": {"Pr": 1.69, "C": -1.42, "Br": -0.76}, "charges_of_unlike_sites_e": {"Pr1": 1.79, "Pr2": 1.68, "Pr3": 1.68, "Pr4": 1.63, "Pr5": 1.67, "Pr6": 1.75, "Pr7": 1.66}, "mean_basin_volumes_Å3": {"Pr": 21.5, "C": 15.6, "Br": 38.2}}, "structure": {"cell": {"a": 9.111, "b": 11.021, "c": 13.34, "alpha": 86.1, "beta": 71.99, "gamma": 66.66}, "sites": [["Pr", "2i", 0.0283, 0.4375, 0.1681], ["Pr", "2i", 0.0888, 0.2829, 0.424], ["Pr", "2i", 0.1846, 0.7915, 0.6854], ["Pr", "2i", 0.1862, 0.0466, 0.0789], ["Pr", "2i", 0.1926, 0.9149, 0.3669], ["Pr", "2i", 0.4292, 0.2578, 0.8962], ["Pr", "2i", 0.441, 0.1178, 0.1805], ["C", "2i", 0.1024, 0.2306, 0.2336], ["C", "2i", 0.1403, 0.1093, 0.2798], ["C", "2i", 0.4814, 0.0609, 0.9771], ["Br", "2i", 0.0211, 0.432, 0.6348], ["Br", "2i", 0.0564, 0.3074, 0.9632], ["Br", "2i", 0.1769, 0.0472, 0.5674], ["Br", "2i", 0.1832, 0.9206, 0.8775], ["Br", "2i", 0.2131, 0.7769, 0.1718], ["Br", "2i", 0.2806, 0.6475, 0.4805], ["Br", "2i", 0.3281, 0.5254, 0.774], ["Br", "2i", 0.3901, 0.3984, 0.0931], ["Br", "2i", 0.4398, 0.1367, 0.6985], ["Br", "2i", 0.4396, 0.2501, 0.3775]], "relaxed_in": "r²SCAN+rVV10", "starting_structure": "a calculated one from the Materials Project"}, "ground_state": {"method": "r²SCAN+rVV10", "program": "our DFT code", "energy_above_hull_meV_per_atom": 0, "magnetic_order_without_4f_moments": "none"}, "notes_on_the_results": {"notes": ["The remaining notes are on the crystal's structure and ground state.", "The ground state's bands, in r²SCAN+rVV10, touch or overlap only slightly, and that functional can close a real gap."]}, "run_times": {"this_property": ["Our DFT code, r²SCAN+rVV10 single point with Bader charges (40 atoms, 90 k-points): 2.9 min on 16 vCPUs (AMD EPYC)."]}}